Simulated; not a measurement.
{"formula": "Nb6InBi", "space_group": "Pm-3", "property": "electric field gradients and quadrupole couplings", "method": {"name": "r²SCAN", "program": "dft", "known_error": "In our tests on 74 crystals, none a known magnet or with a U, 83 quadrupole couplings lay typically 10% from the measured ones, but small ones can be far off, and in four salts with nearly degenerate d orbitals Fe's Mössbauer splittings were mostly 1.6 to 3 times too large."}, "notes": ["The gradients are for atoms at rest. Vzz is the tensor's principal value of largest size. A coupling is the size of eQVzz/h, for the isotope's tabulated quadrupole moment Q (Stone, IAEA, INDC(NDS)-0833, 2021).", "Spin–orbit coupling is left out, which can move the gradients at and beside In and Bi. In our tests it moved some heavy elements' by next to nothing, and Bi's in Bi₂Se₃ by over half.", "The gradients are those of the magnetic state, whose order, uneven filling of the orbitals or slight distortion can give a site a gradient or an asymmetry that the structure's symmetry forbids. Where it makes a site's atoms differ, the largest is given. An NQR line leaves out the hyperfine field of that order, which would split it."], "caution": "The crystal's structure or ground state is in some doubt; see the notes after the results.", "values": {"sites": {"Nb": {"Vzz_1e21_V_per_m2": -4.57, "asymmetry": 0.69, "Vzz_axis": "along ⟨100⟩", "isotope": "93Nb", "quadrupole_coupling_size_MHz": 35.4, "highest_NQR_line_MHz": 5.66}, "In": {"Vzz_1e21_V_per_m2": 0.0}, "Bi": {"Vzz_1e21_V_per_m2": 0.0}}}, "structure": {"cell": {"a": 5.335}, "sites": [["Nb", "6f", 0.2496, 0, 0.5], ["In", "1a", 0, 0, 0], ["Bi", "1b", 0.5, 0.5, 0.5]], "relaxed_in": "r²SCAN", "starting_structure": "a calculated one, made by putting other elements into a structure from the Materials Project or the Crystallography Open Database and relaxing it with the learned potential PET-OMat"}, "ground_state": {"method": "r²SCAN", "program": "dft", "energy_above_hull_meV_per_atom": 22, "magnetic_order": "ferromagnetic", "kind_of_order_is_decided_in_this_method": false}, "notes_on_the_results": {"notes": ["By Löwdin's projections, Nb's d orbitals hold 4.38 electrons, and dxy + dx²−y² − (dxz + dyz)/2 − dz² is +0.02, with z along the axis of Vzz. These counts move charge from anions to cations, so they compare only between sites with like neighbours, and to about 0.03 electron. A positive imbalance makes Vzz more positive, but uneven p orbitals, which aren't counted, often outweigh it.", "The remaining notes are on the crystal's structure and ground state.", "The magnetic order is undecided, since the lowest states are too close to rank with confidence. DFT often gives a metal weak moments that the real one lacks, so this one's may not be real."]}, "run_times": {"this_property": ["r²SCAN single point with electric field gradients, 2 runs (8 atoms, spin-polarised): 22 s (1,372 k-points) and 39 s (2,662 k-points) on 16 vCPUs (AMD EPYC).", "r²SCAN single point (8 atoms, 9×9×9 k-mesh, spin-polarised): 39 s on 4 vCPUs (AMD EPYC).", "Together these used 19 vCPU-minutes."]}}